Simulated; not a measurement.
{"formula": "C5H5NCl2", "space_group": "P2_1/m", "property": "refractive index and optical absorption", "method": {"name": "r²SCAN+rVV10 by independent particles, moved to HSE06's gap, without excitons, local fields, phonons or spin–orbit coupling", "program": "dft", "known_error": "In our tests on three crystals of molecules or rare-gas atoms the refractive index was 6 to 9% too high, partly because their relaxed cells are denser than the measured ones."}, "notes": ["Local fields, which are strong in a molecule or a molecular ion, would lower the index most along its bonds, and can halve the birefringence.", "The onsets rest on HSE06's gap, which is too narrow in such crystals, and leave out excitons, which lower a real edge and so take back much of that error, or reverse it. In our two tests, that gap lay 0.3 and 0.4 eV above the measured edge of absorption.", "Coordinates of k are in the reciprocal axes of the conventional cell.", "The remaining notes are on the crystal's structure and ground state.", "In a crystal of molecules, the gap in r²SCAN+rVV10 was typically 35 to 45% narrower than by G₀W₀ in our tests."], "structure": {"cell": {"a": 4.457, "b": 7.875, "c": 8.745, "beta": 100.91}, "sites": [["C", "2e", 0.1865, 0.25, 0.1268], ["C", "4f", 0.0599, 0.6007, 0.6959], ["C", "4f", 0.1085, 0.0964, 0.1873], ["H", "2e", 0.7319, 0.25, 0.4486], ["H", "4f", 0.1392, 0.0132, 0.6457], ["H", "4f", 0.1783, 0.5244, 0.147], ["N", "2e", 0.857, 0.25, 0.3566], ["Cl", "2e", 0.3712, 0.25, 0.9707], ["Cl", "2e", 0.5256, 0.25, 0.6239]], "relaxed_in": "r²SCAN+rVV10", "starting_structure": "a measured one from the Crystallography Open Database"}, "values": {"refractive_index_at_long_wavelengths": 1.8, "electronic_permittivity": 3.24, "refractive_index_at_589_nm": 1.85, "refractive_index_at_589_nm_by_polarisation": {"at 41° from a": 1.57, "along b": 1.9, "at 30° from c": 2.05}, "birefringence_at_long_wavelengths": 0.436, "birefringence_at_589_nm": 0.481, "abbe_number": 22, "onset_of_direct_absorption_at_1_per_μm_eV": 4.0, "onset_above_band_gap_eV": 0.0, "onset_of_direct_absorption_at_10_per_μm_eV": 4.2, "direct_absorption_at_589_nm_per_μm": 0, "efficiency_of_an_ideal_solar_cell_0.5_μm_thick_by_direct_absorption_percent": 0.0}, "ground_state": {"method": "r²SCAN+rVV10", "program": "dft", "energy_above_hull_meV_per_atom": 236, "magnetic_order": "none"}, "notes_on_the_results": {"notes": ["Every transition is moved up by 0.92 eV, which makes the least direct gap 4.00 eV, as in HSE06. That is also its band gap, to within 0.02 eV.", "The transition across r²SCAN+rVV10's least direct gap, at the zone-boundary point k = (0.5, 0, −0.5), is weak: its Kane energy 2|p|²/m is 0.47 eV, as a mean over polarisations. The first transition at that point whose mean Kane energy is 1 eV or more lies 1.41 eV higher.", "Some polarisation reaches 1 per μm at 4.00 eV, and at 4.25 eV all of them do, a spread of 0.25 eV. The first polarisation lies along b and the last nearly perpendicular to the bc plane, 90° apart.", "Up to 11 eV, the mean ε₂, smoothed by 0.1 eV, has peaks of 2.1 at 4.4 eV, 4.9 at 5.7 eV, 2.9 at 6.6 eV and 1.9 at 8.8 eV."]}, "run_times": {"this_property": ["HSE06 single point with band energies (26 atoms, 20 k-points, bands at 6 k-points): 14 s on 16 vCPUs (AMD EPYC).", "r²SCAN+rVV10 single point with independent-particle optics (26 atoms, 60 k-points, 30-point k-mesh for the optics, 114 bands, k·p interpolation between the k-points): 16 s on 16 vCPUs (AMD EPYC).", "r²SCAN+rVV10 single point with independent-particle optics (26 atoms, 60 k-points, 1 k-point for the optics, 39 empty bands): 8 s on 16 vCPUs (AMD EPYC).", "Together these used 10 vCPU-minutes."]}}